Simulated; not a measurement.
{"formula": "Sr2ZnO2IBr", "space_group": "I4mm", "property": "one free layer's structure and bands, and the energy to peel it off the crystal", "method": {"name": "r²SCAN+rVV10, with HSE06 for the gap that is marked so", "program": "dft", "known_error": "In our tests its exfoliation energies lay within the wide scatter of measurements for three crystals and 35% under the one measurement for a fourth, the gaps of 11 monolayers were on average a fifth narrower than tunnelling spectra give on a substrate (which itself narrows them), and the ionisation energies of three dichalcogenides were within 0.15 eV of the usual values on a substrate, so that with the narrow gaps their affinities came out 0.4 to 0.6 eV too large, while wide-gap BN's ionisation energy was 1.5 eV too small. Those tests were all without HSE06."}, "notes": ["A layer's two faces differ, and the crystal's layers all point one way, so the free layer's energy includes that of the field across it, which the crystal lacks.", "The layer is polar, so its ionisation energies and affinities are for its lower face and then its upper one, by the heights in its structure.", "The layer's other figures leave out spin–orbit coupling.", "The shortest contact between the crystal's layers is I–Br.", "The layer was relaxed with about 14 Å of vacuum between its images, keeping its symmetry, and wasn't tested for distortions or unstable vibrations. Its cell is converged to about 0.3% by its stress, with any steps made between relaxations in fixed cells.", "The space group and the ground state are the bulk crystal's, as are the sizes of the errors in the later notes, though their warnings about the method hold for the layer too.", "The remaining notes are on the crystal's structure and ground state.", "The gap of an oxide of Zn, Cd, In or tetravalent Sn in r²SCAN+rVV10 is often half the real one."], "caution": "Some of these results are doubtful; see the notes after them.", "values": {"exfoliation_energy_meV_per_Å2": 18.4, "exfoliation_energy_meV_per_atom": 44, "layer_band_gap_eV": 2.24, "layer_gap_is_direct": false, "layer_least_direct_gap_eV": 3.75, "layer_valence_top_at": "M", "layer_conduction_bottom_at": "Γ", "layer_band_gap_hse06_eV": 3.29, "layer_band_gap_with_spin_orbit_eV": 2.24, "layer_ionisation_energy_eV": [5.35, 4.97], "layer_electron_affinity_eV": [3.11, 2.73], "layer_step_in_vacuum_level_eV": 0.38, "layer_magnetic_order": "none", "layer_thickness_between_outermost_nuclei_Å": 6.3, "layer_strain_when_freed_percent": -0.4, "layer_spacing_in_the_crystal_Å": 8.95, "shortest_contact_between_layers_Å": 3.99}, "structure": {"free_layer": {"layer_group_in_its_standard_setting": "p4mm", "cell": {"a": 4.077, "b": 4.077, "gamma": 90.0}, "columns": ["element", "x", "y", "height_Å"], "atoms": [["Sr", 0.0, 0.0, -1.447], ["Sr", 0.0, 0.0, 1.778], ["Zn", 0.5, 0.5, 0.158], ["O", 0.0, 0.5, 0.165], ["O", 0.5, 0.0, 0.165], ["I", 0.5, 0.5, -3.148], ["Br", 0.5, 0.5, 3.148]], "relaxed_in": "r²SCAN+rVV10"}, "bulk_crystal": {"cell": {"a": 4.095, "c": 17.899}, "sites": [["Sr", "2a", 0, 0, 0], ["Sr", "2a", 0, 0, 0.18], ["Zn", "2a", 0, 0, 0.5901], ["O", "4b", 0, 0.5, 0.0883], ["I", "2a", 0, 0, 0.4044], ["Br", "2a", 0, 0, 0.7509]], "relaxed_in": "r²SCAN+rVV10", "starting_structure": "a calculated one from the Open Quantum Materials Database"}}, "ground_state": {"method": "r²SCAN+rVV10", "program": "dft", "energy_above_hull_meV_per_atom": 14, "magnetic_order": "none"}, "notes_on_the_results": {"notes": ["Where the edges lie is less sure than the gap, since other valleys may come close.", "In HSE06, by the DFT code, at the same positions and without spin–orbit coupling or a dipole correction, the layer's gap is 3.29 eV, indirect by 1.18 eV. The crystal's gap in HSE06 is 3.16 eV.", "In the DFT code's r²SCAN+rVV10, with no dipole correction, the layer's gap is 2.24 eV with spin–orbit coupling and 2.24 eV without."]}, "run_times": {"this_property": ["r²SCAN+rVV10 single point, 5 runs (7 atoms): from 6 s (25 k-points, cell with vacuum) to 19 s (108 k-points) on 4 vCPUs (Intel Xeon), summing to 77 s.", "r²SCAN+rVV10 relaxation in a fixed cell, 3 runs (7 atoms, 36 k-points, cell with vacuum): from 21 s (5 steps) to 35 s (6 steps) on 4 vCPUs (Intel Xeon), summing to 77 s.", "r²SCAN+rVV10 single point with band energies, 10 runs (7 atoms, cell with vacuum): from 13 s (36 k-points, bands at 10 k-points) to 34 s (36 k-points, bands at 42 k-points) on 4 vCPUs (Intel Xeon), summing to 3.2 min.", "HSE06 single point with band energies, 2 runs (7 atoms, bands at 1 k-point): 9 s (64 k-points) and 31 s (36 k-points) on 16 vCPUs (Intel Xeon).", "r²SCAN+rVV10+SOC single point with band energies (7 atoms, 25 k-points, bands at 12 k-points, cell with vacuum): 10 s on 16 vCPUs (Intel Xeon).", "Together these used 37 vCPU-minutes."]}}